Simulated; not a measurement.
{"formula": "V2GaC", "space_group": "R3m", "property": "plasma frequency and Fermi velocity", "method": {"name": "r²SCAN", "program": "The DFT code and BoltzTraP2 26.3.1", "known_error": "In our tests on 28 metals, its plasma frequencies missed the measured ones by 13% in the median and were mostly too high, most of all in the magnets Fe and FeSn, at 1.7 and 2.6 times the measured."}, "notes": ["BoltzTraP2 interpolated the bands from 515 irreducible k-points. The sums over the Fermi surface are at 300 K, without spin–orbit coupling. The plasma frequency is Drude's, unscreened. All electrons are taken to have one mean free path λ, which isn't calculated. Correlations that make electrons heavier are left out."], "caution": "The crystal's structure or ground state is in some doubt; see the notes after the results.", "values": {"plasma_frequency_eV": 4.05, "rms_fermi_velocity_1e5_m_per_s": 3.63, "resistivity_times_mean_free_path_1e-16_ohm_m2": 12.2, "lowest_plasma_frequency_eV": 2.14, "highest_plasma_frequency_eV": 4.73, "resistivity_times_mean_free_path_along_best_axis_1e-16_ohm_m2": 9.22, "resistivity_times_mean_free_path_along_worst_axis_1e-16_ohm_m2": 34.9}, "structure": {"cell": {"a": 2.898, "c": 19.384}, "sites": [["V", "3a", 0, 0, 0], ["V", "3a", 0, 0, 0.2184], ["Ga", "3a", 0, 0, 0.4417], ["C", "3a", 0, 0, 0.6095]], "relaxed_in": "r²SCAN", "starting_structure": "a calculated one from the Alexandria database"}, "ground_state": {"method": "r²SCAN", "program": "dft", "energy_above_hull_meV_per_atom": 15, "magnetic_order": "none"}, "notes_on_the_results": {"notes": ["The plasma frequency is 4.73 eV in the ab plane and 2.14 along c, with a root mean square of 4.05. On their own k-mesh, these sums have 0.56 states per eV and atom at the Fermi level.", "The resistivity times λ is 9.22 × 10⁻¹⁶ Ω m² in the ab plane and 34.9 along c, with a harmonic mean of 12.2.", "The remaining notes are on the crystal's structure and ground state.", "The crystal lies 15 meV per atom above another structure of this formula, one from the Materials Project in space group P6_3/mmc."]}, "run_times": {"this_property": ["r²SCAN single point with band energies, 3 runs (4 atoms, 968 k-points): from 15 s (bands at 198 k-points) to 21 s (bands at 515 k-points) on 4 vCPUs (AMD EPYC), summing to 51 s.", "BoltzTraP2, band interpolation and Boltzmann transport, 2 runs (4 atoms, 4 bands): 5 s (198 irreducible k-points) and 7 s (515 irreducible k-points) on 4 vCPUs (Intel Xeon).", "Together these used 4.2 vCPU-minutes."]}}